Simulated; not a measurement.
{"formula": "Y3VO5(OH)3", "space_group": "P2_1/m", "property": "band gap and magnetic moments under pressure", "method": {"name": "r²SCAN+U (U = 1 eV on V), from cells of slightly less and more volume with the shape and atoms relaxed, at 0 K", "program": "dft", "known_error": "In our tests of r²SCAN on nine mostly stiff crystals without moments, the gap's dE/d ln V was on average 1.0 eV from the measured one and its dE/dP 7 meV per GPa, though a soft crystal's error per GPa can be many times that, and those tests say nothing of a magnet's slopes."}, "notes": ["The remaining notes are on the crystal's structure and ground state.", "r²SCAN+U can choose the wrong magnetic order, or give one to a crystal that really has none.", "A U can give moments to a compound with one d electron that really has none, as it does the metal SrVO₃, and VO₂, whose ions really pair."], "caution": "The crystal's structure or ground state is in some doubt; see the notes after the results.", "structure": {"cell": {"a": 5.538, "b": 10.292, "c": 5.908, "beta": 105.21}, "sites": [["Y", "2e", 0.229, 0.25, 0.2035], ["Y", "4f", 0.3145, 0.0394, 0.6949], ["V", "2e", 0.8125, 0.25, 0.5399], ["O", "2e", 0.4309, 0.25, 0.894], ["O", "2e", 0.9309, 0.25, 0.8361], ["O", "4f", 0.004, 0.6251, 0.5971], ["O", "4f", 0.2715, 0.02, 0.0639], ["O", "4f", 0.4589, 0.6303, 0.5395], ["H", "2e", 0.6104, 0.25, 0.9139], ["H", "4f", 0.1569, 0.5451, 0.0907]], "relaxed_in": "r²SCAN+U (U = 1 eV on V)", "starting_structure": "a calculated one from the Materials Project"}, "values": {"gap_slope_with_pressure_meV_per_GPa": -14.3, "gap_slope_with_log_volume_eV": 1.75, "least_direct_gap_slope_with_log_volume_eV": 1.72, "log_moment_slope_with_log_volume": 0.28, "hydrostatic_bulk_modulus_GPa": 123}, "ground_state": {"method": "r²SCAN+U", "program": "dft", "energy_above_hull_meV_per_atom": 0, "band_gap_eV": 1.95, "magnetic_order": "ferromagnetic", "kind_of_order_is_decided_in_this_method": false}, "notes_on_the_results": {"notes": ["With 2% less and more volume (steps of 0.02 in ln V), and the shape and atoms relaxed, in the same magnetic order, the pressure changes by +2.54 and −2.37 GPa, which is a bulk modulus of 123 GPa. Each 1% of volume changes a by 0.35%, b by 0.42% and c by 0.23%, and the angles too.", "The r²SCAN+U gap changes by −36 meV when squeezed and by +34 meV when stretched, so dE/d ln V is 1.75 eV and dE/dP is −14.3 meV per GPa.", "The least direct gap changes by −35 meV when squeezed and by +33 meV when stretched, so its dE/d ln V is 1.72 eV and its dE/dP is −14.0 meV per GPa.", "The integral of the spin density's size, which is 0.08 μB per atom, changes by −0.56% when squeezed and by +0.57% when stretched, so d ln m/d ln V is 0.28. The net moment doesn't change.", "The remaining notes are on the crystal's structure and ground state.", "The magnetic order is undecided, since the lowest states are too close to rank with confidence.", "The gap depends on the order: in r²SCAN+U and on the same k-points, another state, with opposed spins and no net moment, has a gap that is 0.07 eV wider."]}, "run_times": {"this_property": ["r²SCAN+U relaxation in a fixed cell, 7 runs (30 atoms, 126 k-points, spin-polarised): from 31 s (1 step) to 88 s (6 steps) on 16 vCPUs (AMD EPYC), summing to 7.6 min.", "r²SCAN+U single point with band energies, 3 runs (30 atoms, 126 k-points, spin-polarised): from 30 s (bands at 53 k-points) to 35 s (bands at 52 k-points) on 16 vCPUs (AMD EPYC), summing to 95 s.", "Together these used 2.4 vCPU-hours."]}}